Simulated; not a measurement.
{"molecule": "TaS2", "what": "The cross section and rate for the ionisation of tantalum disulfide by electrons, with its polarisability, in the gas", "formula": "S2Ta", "about": "Each species is calculated as one molecule in vacuum, in its lowest form found. Molecules are chosen to fill series, and some have never been made.", "series": ["The ions of MS2, in the gas"], "method": {"structure": "The lowest form found of the neutral, a doublet, from starts that the learned potential OrbMol-v2 proposed. It was relaxed in ωB97X-D3(BJ), in PySCF.", "cross_section": "The binary-encounter-Bethe (BEB) model of Kim and Rudd (Phys. Rev. A 50, 3954), a formula with no fitted constant, on the binding and kinetic energies of Hartree–Fock orbitals from PySCF 2.15.1. Those are in def2-TZVP. The level with the largest share (94%) of the orbital that ωB97X-D3(BJ)'s ion lacks is moved to ωB97M-V's vertical ionisation energy, as is any that lies above that, and the others keep Hartree–Fock's energies, which are often too deep. The rates depend strongly on those levels, so they're rougher than the peak. It's the total over all the ions that a collision gives, but leaves out excitation followed by autoionisation. Orbitals of like energies are listed together. Atoms beyond Ne have that basis uncontracted, and SBKJC core potentials, after Huo and Kim (Chem. Phys. Lett. 319, 576). Ionisation from those cores is left out.", "on_G₀W₀'s_levels": "The same sum, on ωB97X-D3(BJ)'s orbitals in that basis, with their binding energies from PySCF's G₀W₀ (density-fitted, by analytic continuation), and with no level moved. Each estimates a band of the photoelectron spectrum, without spin–orbit coupling, though beyond about 20 eV a real band often breaks up into satellites. Levels that DFT puts deeper than 40 eV only keep DFT's energies, and are marked so. A level's make-up is Löwdin's, in the free atoms' orbitals. Each spin has levels of its own, which only roughly stand for the ion's multiplets.", "dipole_and_polarisability": "ωB97M-V without its VV10 term, in PySCF, with all electrons in x2c-TZVPPall and diffuse functions. The polarisability is the electronic part alone, from the dipole in small static fields."}, "checks_against_measurements": ["On 1 measured peak cross section of a transition metal's compound, BEB on Hartree–Fock's levels is off by 0.30 Å² (2.0%), but that is too few to judge. BEB on G₀W₀'s levels is off by 9.7%.", "The rates, and the cross sections away from the peak, aren't checked.", "On 23 measured first photoelectron bands of transition metals' compounds (mostly closed shells), G₀W₀ is off by a mean of 0.25 eV (2.6%) and at most 0.7 eV, which passes the limit of 5% that was set beforehand. Their deeper levels aren't checked.", "On 16 measured polarisabilities (of hydrides, halides, three metallocenes and OsO4), ωB97M-V is off by a mean of 0.31 Å³ (3.6%), which passes the limit of 6% that was set beforehand, as do its trends. It had no case like this one, so this counts as unchecked."], "vertical_ionisation_energy_eV": {"ωB97M-V": 8.31, "PBE0-D3(BJ)": 8.37, "r²SCAN-D4": 8.4, "B2GP-PLYP-D3(BJ)": 8.12, "CCSD(T)": 8.17}, "Hartree–Fock_orbitals_[binding_eV,kinetic_eV,electrons]": [[9.0, 18.4, 1], [9.5, 18.9, 1], [9.9, 18.7, 1], [9.9, 26.8, 1, "moved to the ionisation energy"], [10.4, 21.6, 1], [10.6, 18.8, 2], [10.8, 21.8, 1], [11.2, 19.5, 1], [11.6, 27.4, 2], [12.1, 22.3, 2], [23.1, 15.6, 1], [23.9, 14.6, 2], [24.5, 13.8, 1], [49.7, 46.6, 2], [50.4, 46.2, 1], [51.5, 45.8, 3], [89.5, 35.8, 2]], "BEB_cross_section_Å²": {"10 eV": 0.376, "12 eV": 1.72, "15 eV": 4.44, "20 eV": 7.77, "30 eV": 11.3, "50 eV": 13.3, "70 eV": 13.2, "100 eV": 12.2, "200 eV": 9.03, "500 eV": 5.05, "1000 eV": 3.0}, "its_peak": {"eV": 57, "Å²": 13.4}, "BEB_rate_coefficient_for_Maxwellian_electrons_m³_per_s": {"kT = 2 eV": {"value": 8.4e-16, "with_the_methods'_highest_and_lowest_ionisation_energies": [8.3e-16, 8.7e-16]}, "kT = 3 eV": {"value": 5.6e-15, "with_the_methods'_highest_and_lowest_ionisation_energies": [5.6e-15, 5.8e-15]}, "kT = 5 eV": {"value": 3e-14, "with_the_methods'_highest_and_lowest_ionisation_energies": [3e-14, 3e-14]}, "kT = 10 eV": {"value": 1.2e-13, "with_the_methods'_highest_and_lowest_ionisation_energies": [1.2e-13, 1.2e-13]}}, "on_G₀W₀'s_levels": {"G₀W₀_levels_[binding_eV,kinetic_eV,electrons,make-up]": [[8.4, 27.1, 1, "56% Ta 5d, 39% Ta 6s"], [9.0, 19.1, 2, "95% S 3p"], [10.0, 19.5, 2, "79% S 3p"], [10.2, 21.4, 2, "64% S 3p, 35% Ta 5d"], [10.6, 20.9, 2, "74% S 3p"], [10.9, 28.1, 2, "62% S 3p, 30% Ta 5d"], [11.3, 22.1, 2, "66% S 3p, 22% Ta 5d"], [20.1, 14.7, 3, "84% S 3s"], [20.3, 13.7, 1, "80% S 3s"], [45.9, 46.2, 5, "98% Ta 5p", "DFT's"], [46.3, 46.2, 1, "98% Ta 5p", "DFT's"], [80.3, 36.4, 2, "98% Ta 5s", "DFT's"]], "BEB_cross_section_Å²": {"10 eV": 0.401, "12 eV": 2.13, "15 eV": 5.01, "20 eV": 8.44, "30 eV": 12.4, "50 eV": 14.4, "70 eV": 14.2, "100 eV": 13.1, "200 eV": 9.68, "500 eV": 5.39, "1000 eV": 3.2}, "its_peak": {"eV": 56, "Å²": 14.4}, "BEB_rate_coefficient_for_Maxwellian_electrons_m³_per_s": {"kT = 2 eV": 9.7e-16, "kT = 3 eV": 6.4e-15, "kT = 5 eV": 3.3e-14, "kT = 10 eV": 1.4e-13}, "agreement": "Its first level, at 8.43 eV, is 1% above ωB97M-V's vertical ionisation energy. Its peak is 8% above that on Hartree–Fock's levels, and its rate at kT = 3 eV is 13% above theirs."}, "in_ωB97M-V": {"dipole_moment_D": 5.12, "mean_polarisability_Å³": 15.1}, "atoms_in_ωB97X-D3(BJ)_Å": "Ta 0.000 0.000 0.000; S 1.939 0.890 0.018; S -1.321 1.189 -1.180", "run_times": ["ωB97X-D3(BJ) relaxations of a neutral species, with its vibrations, and its single points in four functionals and with spin–orbit coupling, and its ions at that structure, its Hartree–Fock orbitals and its dipole in small fields, in PySCF (3 atoms): 531 s on 4 vCPUs (AMD EPYC).", "ωB97X-D3(BJ) single points of a neutral and its cation, with the neutral's Hartree–Fock orbitals and G0W0 levels, in PySCF (3 atoms): 35 s on 4 vCPUs (Intel Xeon)."]}